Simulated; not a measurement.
{"formula": "Cs3PdCl6", "space_group": "P2_1/c", "property": "orbital make-up of the electronic states", "method": {"name": "r²SCAN+rVV10, with Löwdin's projections of the states", "program": "our DFT code", "known_error": "In our tests on 61 crystals, our DFT code and VASP agreed within 0.05 eV on a centre and 1 point on a share nine times in ten, but another choice of orbitals often changes a share by 10 to 60% of itself, and typically moves a centre by 0.1 eV, or by 0.3 for an early metal's d and 0.7 for a metal's p."}, "notes": ["Our DFT code projects the states on free atoms' orbitals, made orthogonal by Löwdin's method, and our own script averages over energy, so counts and shares are approximate.", "A shell's centre is the mean energy of the middle 80% of its filled states, over all its element's atoms, and its marks are the means around their 10% and 90% points. Its count includes its share of the bonds, so a formally empty shell has one too.", "Energies are from the valence-band top, and states are counted down to −12 eV, or −17 for Cs 5p and Cl 3p. A shell may have gaps between its marks, so its centre is a mean and needn't be a level. Weight in a distant band can pull a mark far out, and the centre too.", "The shares of the highest filled and the lowest empty state are means over any states that are degenerate with them. Those within 0.3 eV can differ, since a flatter band nearby can outweigh that state.", "The rest of the states lies in shells that aren't named, such as most elements' outer s, or in no orbital, as between the atoms. Most metals' empty p shells aren't projected on, so their neighbours' counts and shares take in part of that weight.", "The empty d shell of Cs isn't projected on, so the other atoms' shares take in part of that weight.", "These states are calculated without spin–orbit coupling, which would split Cs 5p.", "The remaining notes are on the crystal's structure and ground state.", "Without a U, the gap in r²SCAN+rVV10 of a compound with moments on an open d shell can be several times too narrow.", "r²SCAN+rVV10 can choose the wrong magnetic order, or give one to a crystal that really has none."], "structure": {"cell": {"a": 7.405, "b": 8.321, "c": 13.181, "beta": 123.33}, "sites": [["Cs", "2a", 0, 0, 0], ["Cs", "4e", 0.2858, 0.0731, 0.7565], ["Pd", "2d", 0.5, 0, 0.5], ["Cl", "4e", 0.2296, 0.0211, 0.2933], ["Cl", "4e", 0.259, 0.6477, 0.0281], ["Cl", "4e", 0.3861, 0.2318, 0.046]], "relaxed_in": "r²SCAN+rVV10", "starting_structure": "a calculated one from the Alexandria database"}, "values": {"filled_shells": {"Cs 5p": {"electrons_per_atom": 6.0, "centre_eV": -7.33, "lower_mark_eV": -7.6, "upper_mark_eV": -6.9}, "Pd 4d": {"electrons_per_atom": 8.4, "centre_eV": -3.29, "lower_mark_eV": -5.0, "upper_mark_eV": -1.2}, "Cl 3p": {"electrons_per_atom": 5.6, "centre_eV": -2.3, "lower_mark_eV": -4.3, "upper_mark_eV": -1.3}}, "shares_within_0.3_eV_of_the_valence_band_top_percent": {"Cl 3p": 61, "Pd 4d": 33, "the rest": 5}, "shares_within_0.3_eV_of_the_conduction_band_bottom_percent": {"Cl 3p": 55, "Pd 4d": 38, "the rest": 7}, "shares_of_the_highest_filled_state_percent": {"Cl 3p": 61, "Pd 4d": 33, "the rest": 5}, "shares_of_the_lowest_empty_state_percent": {"Cl 3p": 53, "Pd 4d": 39, "the rest": 8}}, "ground_state": {"method": "r²SCAN+rVV10", "program": "our DFT code", "energy_above_hull_meV_per_atom": 82, "magnetic_order": "antiferromagnetic"}, "notes_on_the_results": {"notes": ["The highest energy at which Cs 5p holds most of the states is −7.11 eV, and the next band begins 1.85 eV above that."]}, "run_times": {"this_property": ["Our DFT code, r²SCAN+rVV10 single point with density of states (40 atoms, 36 k-points, 175-point k-mesh for the density of states, spin-polarised): 3.7 min on 16 vCPUs (AMD EPYC)."]}}